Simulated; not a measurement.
{"formula": "ScFe6Si6", "space_group": "P6/mmm", "property": "Bader charges", "method": {"name": "r²SCAN, with Bader's analysis of the density", "program": "our DFT code", "known_error": "In our tests on over 100 crystals, our DFT code's and VASP's mean charges of an element differed by 0.01 e in the median, and by about 0.3 e at most, in perchlorates, where our DFT code's match a calculation with all the electrons."}, "notes": ["Sites are numbered by element in the order of the structure's list, and are given only where an element's atoms differ by 0.05 e or more.", "A Bader charge is not an oxidation state: in a salt it's usually smaller, and in an alloy it also counts how the atoms share the space.", "Our own script averages the atoms' charges, and gives any maximum of the density on a bond between two like atoms of a non-metal or metalloid to those atoms.", "Electrons between the atoms, as in an electride, count as an atom's unless the density has a maximum there.", "The remaining notes are on the crystal's structure and ground state.", "r²SCAN puts the magnetic metals Cr, Fe and Co too low in energy beside many of their compounds, so one that has been made can seem unstable, most of all where that element is among its competing phases.", "r²SCAN can give a metal moments that are too large, or that the real one lacks, and can choose the wrong order."], "values": {"mean_charges_e": {"Sc": 1.54, "Fe": -0.04, "Si": -0.22}, "charges_of_unlike_sites_e": {"Si1": -0.49, "Si2": 0.04, "Si3": -0.21}, "mean_basin_volumes_Å3": {"Sc": 10.1, "Fe": 11.1, "Si": 14.3}}, "structure": {"cell": {"a": 4.897, "c": 7.835}, "sites": [["Sc", "1a", 0, 0, 0], ["Fe", "6i", 0.5, 0, 0.2497], ["Si", "2c", "1/3", "2/3", 0], ["Si", "2d", "1/3", "2/3", 0.5], ["Si", "2e", 0, 0, 0.3478]], "relaxed_in": "r²SCAN", "starting_structure": "a guess, made by putting other elements into another crystal's structure, and relaxing or resizing it with learned potentials"}, "ground_state": {"method": "r²SCAN", "program": "our DFT code", "energy_above_hull_meV_per_atom": 5, "magnetic_order": "antiferromagnetic"}, "run_times": {"this_property": ["Our DFT code, r²SCAN single point with Bader charges (13 atoms, 700 k-points, spin-polarised): 32 s on 16 vCPUs (AMD EPYC)."]}}